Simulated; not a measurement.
{"formula": "Sc4RhAgGa2", "space_group": "R-3m", "property": "electric field gradients and quadrupole couplings", "method": {"name": "r²SCAN", "program": "dft", "known_error": "In our tests on 74 crystals, 83 quadrupole couplings of various elements lay typically 10% from the measured ones, and within 25% four times in five, though small ones can be far off."}, "notes": ["The gradients are for atoms at rest. Vzz is the tensor's principal value of largest size. A coupling is the size of eQVzz/h, for the isotope's tabulated quadrupole moment Q (Stone, IAEA, INDC(NDS)-0833, 2021). A site's number counts its element's sites in the structure's order."], "caution": "Some of these results are doubtful; see the notes after them.", "values": {"sites": {"Sc1": {"Vzz_1e21_V_per_m2": -0.55, "asymmetry": 0.0, "isotope": "45Sc", "quadrupole_coupling_size_MHz": 2.9, "highest_NQR_line_MHz": 0.622}, "Sc2": {"Vzz_1e21_V_per_m2": 0.83, "asymmetry": 0.0, "isotope": "45Sc", "quadrupole_coupling_size_MHz": 4.42, "highest_NQR_line_MHz": 0.946}, "Rh": {"Vzz_1e21_V_per_m2": 2.46, "asymmetry": 0.0}, "Ag": {"Vzz_1e21_V_per_m2": -1.81, "asymmetry": 0.0}, "Ga": {"Vzz_1e21_V_per_m2": 1.18, "asymmetry": 0.0, "Vzz_axis": "along c (towards a neighbouring Sc)", "isotope": "69Ga", "quadrupole_coupling_size_MHz": 4.87, "highest_NQR_line_MHz": 2.43}}}, "structure": {"cell": {"a": 4.717, "c": 23.06}, "sites": [["Sc", "6c", 0, 0, 0.1202], ["Sc", "6c", 0, 0, 0.3715], ["Rh", "3a", 0, 0, 0], ["Ag", "3b", 0, 0, 0.5], ["Ga", "6c", 0, 0, 0.2468]], "relaxed_in": "r²SCAN", "starting_structure": "a calculated one from the Alexandria database"}, "ground_state": {"method": "r²SCAN", "program": "dft", "energy_above_hull_meV_per_atom": 39, "magnetic_order": "none"}, "notes_on_the_results": {"notes": ["By Löwdin's projections, Ga's p orbital along the axis of Vzz holds 0.97 electrons, and the two across it 0.99 each on average. These counts move charge from anions to cations, so they compare only between sites with like neighbours, and to about 0.03 electron. In our tests an imbalance of under 0.2 electron followed the gradient poorly.", "At Sc1, Sc2, Rh and Ag, a coarser mesh of k-points may change the gradient by up to a quarter, or by 0.04 × 10²¹ V/m² where it is small."]}, "run_times": {"this_property": ["r²SCAN single point with electric field gradients, 2 runs (8 atoms): 9 s (1,372 k-points) and 15 s (2,916 k-points) on 16 vCPUs (AMD EPYC).", "r²SCAN single point (8 atoms, 784 k-points): 26 s on 4 vCPUs (AMD EPYC).", "Together these used 8.1 vCPU-minutes."]}}